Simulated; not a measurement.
{"formula": "Li2PbIrO6", "space_group": "R3", "property": "magnetic ground state among collinear orders", "method": {"name": "r²SCAN", "program": "dft", "known_error": "On insulators without a U in our tests, it told rightly whether a magnet has a net moment or is an antiferromagnet in 124 of 135, missed measured ordered moments by 0.4 μB on average, and gave an order to 9 of 22 that really have none. Its competing phases and elements may have used any of our builds. Put on one zero, their energies agreed within 0.13 meV per atom in nine of ten, but about one magnetic run in fifty ended in another state."}, "notes": ["The moments are spins alone, and a site's is that within a sphere whose radius is about 0.4 of its atom's shortest bond. That holds only a third to three quarters of a 4d or 5d ion's spin.", "A label such as O1 counts that element's sites, in the structure's order.", "The values with spin–orbit coupling rest on a further run, with no atom moved and the spins started along c. All the others leave it out.", "The ground state's two gaps alone don't show whether spin–orbit coupling has inverted the bands.", "The magnetic orders were compared without spin–orbit coupling, which is strong on Ir, and can change which is lowest."], "caution": "Some of these results are doubtful; see the notes after them.", "structure": {"cell": {"a": 5.198, "c": 13.856}, "sites": [["Li", "3a", 0, 0, 0], ["Li", "3a", 0, 0, 0.4979], ["Pb", "3a", 0, 0, 0.2156], ["Ir", "3a", 0, 0, 0.7064], ["O", "9b", 0.015, 0.3198, 0.7771], ["O", "9b", 0.0138, 0.7145, 0.6185]], "relaxed_in": "r²SCAN", "starting_structure": "a calculated one from the Alexandria database"}, "values": {"magnetic_order": "antiferromagnetic", "net_moment_μB_per_formula_unit": 0.0, "site_moments_μB": {"Ir": [0.99, -0.99], "O1": [0.23, -0.23, 0.19, -0.19], "O2": [0.08, -0.08, 0.05, -0.05]}, "with_spin_orbit": {"sizes_of_spin_moments_μB": {"Ir": 0.92, "O": {"from": 0.04, "to": 0.22}}}, "without_it_on_the_same_k_points": {"sizes_of_spin_moments_μB": {"Ir": 0.99, "O": {"from": 0.05, "to": 0.23}}}, "list_of_orders": [{"order": "the ground state's order (spins opposed in 2/3 of the Ir–Ir pairs at 5.20 Å and 2/3 at 5.51 Å)", "energy_meV_per_magnetic_atom": -53}, {"order": "spins opposed in 2/3 of the Ir–Ir pairs at 5.20 Å and half at 5.51 Å", "energy_meV_per_magnetic_atom": -49}, {"order": "spins opposed in 2/3 of the Ir–Ir pairs at 5.20 Å and 1/3 at 5.51 Å", "energy_meV_per_magnetic_atom": -42}, {"order": "spins opposed in none of the Ir–Ir pairs at 5.20 Å and all at 5.51 Å", "energy_meV_per_magnetic_atom": -22}, {"order": "parallel spins", "energy_meV_per_magnetic_atom": 0}]}, "ground_state": {"method": "r²SCAN", "program": "dft", "energy_above_hull_meV_per_atom": 63}, "notes_on_the_results": {"notes": ["By their coarse meshes of k-points, the list's energies can be several meV off.", "The magnetic order is undecided, since the states that were compared may fill their orbitals differently. The values are for the one that ends lowest. Spins are opposed in 2/3 of the Ir–Ir pairs at 5.20 Å and in 2/3 at 5.51 Å. The spins form alternating (012) layers, 3.8 Å apart.", "This is the lowest state found from six collinear starts. The list's distances and energies, per Ir, are from rougher runs with fewer k-points, on the structure relaxed from parallel spins. With the two compared states relaxed and with the full k-points, this state lies 56 meV per Ir below parallel spins. The list leaves out the state without moments, which lies at +277.", "This order drops a symmetry axis through the Ir ions, whose partly filled d level can then take a filling of its orbitals that parallel spins may have missed. So its difference from parallel spins may not be a coupling of the spins, and the order is in doubt.", "In its magnetic order, a distortion strains the crystal by up to 0.2%, which is averaged out in the structure that is given.", "Without a U, the gap in r²SCAN of a compound with moments on an open d shell can be several times too narrow."]}}